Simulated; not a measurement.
{"formula": "HfGeO4", "space_group": "I4_1/a", "property": "a calculation that gave no result", "of": {"calculation": "a search for hops corrected by DFT", "settings": {"ion": "Hf", "by": "vacancy", "directions": 1}}, "method": {"name": "a search for hops corrected by DFT, for the crystal as relaxed in r²SCAN", "program": "UPET 0.3.1, and our DFT code"}, "notes": ["The remaining notes are on the crystal's structure and ground state.", "The gap in r²SCAN is typically 20 to 30% too narrow, by our tests."], "structure": {"origin_choice": 2, "cell": {"a": 4.854, "c": 10.52}, "sites": [["Hf", "4a", 0, 0.25, 0.125], ["Ge", "4b", 0, 0.25, 0.625], ["O", "16f", 0.1725, 0.0183, 0.2933]], "relaxed_in": "r²SCAN", "starting_structure": "a measured one from the Crystallography Open Database"}, "ground_state": {"method": "r²SCAN", "program": "our DFT code", "energy_above_hull_meV_per_atom": 0, "magnetic_order": "none"}, "notes_on_the_results": {"notes": ["No barrier is given for Hf by vacancies, since DFT didn't settle the saddle in 10 steps from the learned potential's structure. The search ran in the learned potential PET-OMat, in a supercell of 96 atoms that repeats every 9.7 Å, with the crystal's lattice held. The vacancy is made by removing Hf⁴⁺, against a uniform background charge. A real vacancy may take a lower charge than that. As the potential relaxes it in this supercell, without DFT, the vacancy can rest in several forms. The lowest turned up only along one of the paths, and is on a single site (1 atom of O has moved 1.2 Å). Another, which is 0.57 eV higher, is on a single site. In r²SCAN, the plain vacancy is the lowest, and the form that turned up along a path is as low. As DFT relaxed the form that turned up along a path, an atom moved 1.0 Å, so its energy may be another form's. Energies are counted from the vacancy's lowest form, and the potential's values, in the same supercell, are in brackets. Those come from structures that the potential relaxed and DFT didn't. The hop calculated in r²SCAN is one of 3.58 Å along ⟨201⟩, with its saddle at 4.73 eV (3.35). DFT's steps broke off before they had settled the saddle at 4.73 eV, so that energy is only the last step's, and is no result. The potential's own energies, on structures that it relaxed and DFT didn't, give 3.35 eV in this supercell. Taken as they stand, DFT's give a path in all three directions at 4.73 eV. That figure comes from a run that broke down, so it is no result. Within one search, any second potential only recalculates the energies, with no atom moved, and its figures aren't given here.", "The remaining notes are on the crystal's structure and ground state.", "An estimate puts this formula's other structure higher. It rests on a stored DFT result in VASP's r²SCAN+D4, shifted by a fit to the scale of our DFT code's r²SCAN. Only the shift depends on a structure that a learned potential relaxed."]}, "run_times": {"this_calculation": ["The learned potential PET-MAD, relaxations and nudged elastic bands for a vacancy's hops (95 atoms, at least 1 path, minima and saddles relaxed again with 191 atoms): 15 min on 16 vCPUs (AMD EPYC).", "The learned potential PET-OMat, relaxations and nudged elastic bands for a vacancy's hops (95 atoms, at least 2 paths, minima and saddles relaxed again with 191 atoms): 5.9 min on 16 vCPUs (AMD EPYC).", "The learned potential PET-OMat, finite-difference Hessian to precondition DFT's steps, 3 runs (95 atoms): 51 to 53 s each on 4 vCPUs (AMD EPYC), summing to 2.6 min.", "Our DFT code, r²SCAN single point, 30 runs (95 atoms, 1 k-point, charged cell): 25 to 33 s each on 4 vCPUs (AMD EPYC), summing to 14 min.", "Together these used 6.6 vCPU-hours."]}}